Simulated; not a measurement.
{"formula": "La2O3", "space_group": "P-3m1", "property": "relaxed structure and ground state", "method": {"name": "RPBE", "program": "dft", "in_general": "The crystal is relaxed with density functional theory in a plane-wave PAW code, using RPBE, a GGA functional, with spin. DFT starts from a learned potential's guess (PET-MAD or PET-OMat) where that lies near the starting structure, and from the starting structure too where the guess goes far. A few collinear magnetic orders are tried wherever a moment survives, and the relaxation keeps the starting symmetry unless such an order lowers it. All this is at 0 K, for perfectly ordered crystals, without zero-point energy, spin–orbit coupling, a Hubbard U or long-range dispersion forces."}, "values": {"volume_Å3_per_atom": 17.12, "density_g_per_cm3": 6.32, "formation_energy_eV_per_atom": -3.236, "band_gap_eV": 3.87, "least_direct_gap_eV": 4.07, "magnetic_order": "none"}, "structure": {"cell": {"a": 3.964, "c": 6.289}, "sites": [["La", "2d", "1/3", "2/3", 0.2488], ["O", "1a", 0, 0, 0], ["O", "2d", "1/3", "2/3", 0.645]], "relaxed_in": "RPBE", "starting_structure": "a calculated one from the Materials Project", "before_relaxation": {"space_group": "P-3m1", "cell": {"a": 3.931, "c": 6.112}, "sites": [["La", "2d", "1/3", "2/3", 0.2462], ["O", "1a", 0, 0, 0], ["O", "2d", "1/3", "2/3", 0.6459]]}}, "notes_on_the_results": {"notes": ["Relaxed La₂O₃: space group P-3m1, 5 atoms in the primitive cell, 17.12 Å³ per atom, 6.32 g/cm³", "Neighbours: La has 7 O (3 at 2.38, 1 at 2.49 and 3 at 2.77 Å). O1 has 6 La at 2.77 Å. O2 has 4 La (3 at 2.38 and 1 at 2.49 Å). The shortest La–La distance is 3.88 Å.", "Formation energy: −3.236 eV per atom, from double hcp La (space group P6_3/mmc) and O₂ molecules.", "Magnetism: no moments survive from a start with parallel spins.", "Band gap (RPBE): 3.87 eV, indirect, from L to M. The least direct gap is 4.07 eV, at K."]}, "run_times": {"this_calculation": ["RPBE single point, 2 runs (5 atoms): 4 s (144 k-points, spin-polarised) and 4 s (450 k-points) on 4 vCPUs (AMD EPYC).", "RPBE relaxation (5 atoms, 144 k-points, 7 steps): 5 s on 4 vCPUs (AMD EPYC).", "RPBE single point with band energies, 3 runs (5 atoms, 144 k-points): from 4 s (bands at 101 k-points) to 4 s (bands at 21 k-points) on 4 vCPUs (AMD EPYC), summing to 12 s.", "Together these used 1.7 vCPU-minutes."]}}